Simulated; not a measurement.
{"formula": "Li2ScSbO", "space_group": "P4/mmm", "property": "optical response and colour of a metal", "method": {"name": "r²SCAN", "program": "dft", "known_error": "In our tests on 21 metals, its reflectance near 633 nm missed the measured one by 4 percentage points in the median, but by 19 to 28 in copper, TiN and AuAl₂, and in an earlier test by 38 in VN."}, "notes": ["The spectrum is that of independent particles, without local fields or spin–orbit coupling. The free electrons' damping isn't calculated, but taken as 0.1 eV. The transitions between bands are smeared by 0.1 eV, and their lifetimes, which would smooth peaks and dips, are left out.", "A reflectance is a flat surface's at normal incidence, and the colour is that of its mirror reflection in daylight. They and ε are means over polarisations. The film is free-standing and has that mean ε, and the sunlight is AM1.5G. The sphere is far smaller than the wavelength, and a value for a range is a mean over photon energy.", "The lowest plasmon is taken as the first energy at which ε₁ rises through zero with an ε₂ under 2, or under 5 if that zero is sharp. The strongest peak of energy loss can lie far higher. Over 8 eV ε₁ often grazes zero, so the plasmon can be many eV wide, and another zero could have counted. Its energy hasn't been tested against measurement."], "structure": {"cell": {"a": 4.193, "c": 4.246}, "sites": [["Li", "2e", 0, 0.5, 0.5], ["Sc", "1a", 0, 0, 0], ["Sb", "1c", 0.5, 0.5, 0], ["O", "1b", 0, 0, 0.5]], "relaxed_in": "r²SCAN", "starting_structure": "a calculated one from the Alexandria database"}, "values": {"unscreened_plasma_energy_of_free_electrons_eV": 1.35, "least_unscreened_plasma_energy_over_polarisations_eV": 0.91, "polarisation_of_plasmon_and_onset": "across c", "lowest_plasmon_eV": 13.0, "interband_onset_eV": null, "reflectance_percent": {"450 nm": 35, "550 nm": 35, "633 nm": 34, "650 nm": 34}, "permittivity_at_633_nm": {"ε1": 8.9, "ε2": 7.5}, "interband_ε2": {"0.5 eV": 11, "0.75 eV": 8.0, "1 eV": 7.1, "1.25 eV": 6.6, "1.5 eV": 6.6, "2 eV": 7.5, "3 eV": 9.3, "5 eV": 6.3}, "colour_CIELAB": {"L*": 66, "a*": -1, "b*": -1, "C*": 1}, "sunlight_absorbed_by_an_opaque_piece_percent": 66, "daylight_through_a_10_nm_film_percent": 44, "width_of_hyperbolic_range_eV": 0.0, "absorption_of_a_small_sphere_in_water_um2_per_um3": {"400 to 700 nm": 11, "700 to 1350 nm": 3.7}, "mean_interband_ε2_from_800_to_2500_nm": 7.6}, "ground_state": {"method": "r²SCAN", "program": "dft", "energy_above_hull_meV_per_atom": 61, "magnetic_order": "none"}, "notes_on_the_results": {"notes": ["The free electrons' plasma energy is 1.35 eV (1.5 across c and 0.9 along c). The plasmon is given for light polarised across c, where the crystal conducts best. That polarisation's ε₁ first rises through zero at 0.26 eV, but with an ε₂ of 15 that is too damped to count as a plasmon. The lowest zero that is sharp, or has little loss, is the plasmon at 13.00 eV.", "Up to 8 eV, the mean ε₂ of the transitions between bands has local peaks of 10 at 0.6 eV and 9.9 at 3.4 eV. For light polarised across c, the ε₂ of the transitions between bands is already over 1 at 0.3 eV, the lowest energy that is looked at, so no onset is given. A clear window, in which it stays under 1 just above the plasmon, is looked for only where the plasmon lies under 5 eV.", "At 633 nm, depending on the polarisation, it reflects 37% across c and 28% along c, a contrast of 8 points by the unrounded values.", "The absorption of a small sphere of it in water has no strong, clear peak between 0.5 and 5 eV, but rises to 44 μm² per μm³ by 5 eV. The sphere's plasmon needs ε₁ near −3.5 and a small ε₂.", "From 5.34 eV to 7.78 eV, ε₁ is negative for one polarisation and positive for another, and that is the widest of several such stretches. But to count as hyperbolic it has to be larger in size than ε₂ in both, and no such range is 0.05 eV wide. Within that stretch it comes nearest at 6.92 eV, where ε is −1.6 + 4.6i across c and 3.2 + 5.5i along c."]}, "run_times": {"this_property": ["r²SCAN single point with independent-particle optics (5 atoms, 768 k-points, 384-point k-mesh for the optics, 49 bands, k·p interpolation between the k-points): 36 s on 4 vCPUs (Intel Xeon)."]}}